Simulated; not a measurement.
{"formula": "Pd6AuZn", "space_group": "P4/mmm", "property": "Bader charges", "method": {"name": "r²SCAN, with Bader's analysis of the density", "program": "our DFT code", "known_error": "In our tests on over 100 crystals, our DFT code's and VASP's mean charges of an element differed by 0.01 e in the median, and by about 0.3 e at most, in perchlorates, where our DFT code's match a calculation with all the electrons."}, "notes": ["Sites are numbered by element in the order of the structure's list, and are given only where an element's atoms differ by 0.05 e or more.", "A Bader charge is not an oxidation state: in a salt it's usually smaller, and in an alloy it also counts how the atoms share the space.", "Our own script averages the atoms' charges, and gives any maximum of the density on a bond between two like atoms of a non-metal or metalloid to those atoms.", "Electrons between the atoms, as in an electride, count as an atom's unless the density has a maximum there.", "The values leave out spin–orbit coupling."], "structure": {"cell": {"a": 3.949, "c": 7.7}, "sites": [["Pd", "1a", 0, 0, 0], ["Pd", "1b", 0, 0, 0.5], ["Pd", "4i", 0, 0.5, 0.2594], ["Au", "1c", 0.5, 0.5, 0], ["Zn", "1d", 0.5, 0.5, 0.5]], "relaxed_in": "r²SCAN", "starting_structure": "a calculated one from the Alexandria database"}, "values": {"mean_charges_e": {"Pd": -0.07, "Au": -0.16, "Zn": 0.59}, "charges_of_unlike_sites_e": {"Pd1": 0.01, "Pd2": -0.14, "Pd3": -0.08}, "mean_basin_volumes_Å3": {"Pd": 15.3, "Au": 17.2, "Zn": 11.1}}, "ground_state": {"method": "r²SCAN", "program": "our DFT code", "energy_above_hull_meV_per_atom": 8, "magnetic_order": "none"}, "notes_on_the_results": {"notes": ["The remaining notes are on the crystal's structure and ground state.", "Another structure of this formula, one from Alexandria in space group C2/m, lies 6 meV per atom below the crystal."]}, "run_times": {"this_property": ["Our DFT code, r²SCAN single point with Bader charges (8 atoms, 810 k-points): 15 s on 4 vCPUs (AMD EPYC)."]}}